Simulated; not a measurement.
{"formula": "Sc2ZnB6", "space_group": "Pbam", "property": "relaxed structure and formation energy", "method": {"name": "r²SCAN", "program": "dft", "known_error": "On alloys and other crystals with few anions or none in our tests, it missed measured formation enthalpies by 0.05 eV per atom and volumes by 1.5% on average. Its competing phases and elements may have used any of our builds. Put on one zero, their energies agreed within 0.13 meV per atom in nine of ten, but about one magnetic run in fifty ended in another state."}, "notes": ["A learned potential took the relaxation's first steps, and DFT finished it. No distortion of lower symmetry was looked for, except any that an order of spins or orbitals brings, so the crystal may be unstable against one.", "The hull is built from a list of measured and predicted phases of these elements, in the same method. Most of those were relaxed by a learned potential and then loosely by DFT, which in a few left the potential's cell as it was.", "In our tests the cohesive energies of 22 transition metals missed by 0.4 eV per atom on average, and a compound carries its elements' errors in proportion.", "The states at the Fermi level are averaged over about 0.1 eV.", "A label such as Sc1 counts that element's sites, in the structure's order.", "The formation energy is relative to hcp Sc (ferromagnetic in r²SCAN, unlike the real metal; the moments lower that metal by about 40 meV per Sc atom), hcp Zn and α-rhombohedral B.", "Our list of phases has no other structure of this formula, so none was compared."], "structure": {"cell": {"a": 8.92, "b": 11.226, "c": 3.452}, "sites": [["Sc", "4g", 0.0564, 0.1289, 0], ["Sc", "4g", 0.1794, 0.4141, 0], ["Zn", "4g", 0.1397, 0.6783, 0], ["B", "4h", 0.022, 0.2885, 0.5], ["B", "4h", 0.0514, 0.5633, 0.5], ["B", "4h", 0.1017, 0.9723, 0.5], ["B", "4h", 0.1318, 0.8203, 0.5], ["B", "4h", 0.2025, 0.2397, 0.5], ["B", "4h", 0.2466, 0.0779, 0.5]], "relaxed_in": "r²SCAN", "before_relaxation": {"source": "a calculated one from the Open Quantum Materials Database", "space_group": "Pbam", "cell": {"a": 8.922, "b": 11.229, "c": 3.454}, "sites": [["Sc", "4g", 0.0565, 0.1287, 0], ["Sc", "4g", 0.1796, 0.4136, 0], ["Zn", "4g", 0.1394, 0.6782, 0], ["B", "4h", 0.0223, 0.2885, 0.5], ["B", "4h", 0.0513, 0.5632, 0.5], ["B", "4h", 0.1013, 0.9725, 0.5], ["B", "4h", 0.1315, 0.8205, 0.5], ["B", "4h", 0.2025, 0.2396, 0.5], ["B", "4h", 0.2464, 0.0776, 0.5]]}}, "values": {"formation_energy_eV_per_atom": -0.577, "energy_above_hull_meV_per_atom": 30, "cohesive_energy_eV_per_atom": 5.76, "band_gap_eV": 0.0, "states_at_fermi_level_per_eV_per_atom": 0.19, "unenhanced_sommerfeld_coefficient_mJ_per_K2_per_mol_of_atoms": 0.44, "density_g_per_cm3": 4.23, "volume_Å3_per_atom": 9.6, "magnetic_order": "none", "dimensions_of_bonding": 3, "is_polar": false, "nearest_neighbours_Å": {"B–B": 1.69, "Zn–B": 2.28, "Sc–B": 2.47}, "neighbours": {"Sc1": "12 B at 2.47 to 2.51 Å, 2 Zn at 2.77 and 2.78 Å and 6 Sc at 3.06 to 3.45 Å", "Sc2": "14 B at 2.61 to 2.70 Å, 3 Zn (1 at 2.99, 1 at 3.03 and 1 at 3.10 Å) and 5 Sc at 3.37 to 3.45 Å", "Zn": "10 B at 2.28 to 2.35 Å and 5 Sc at 2.77 to 3.10 Å", "B1, B2, B4 and B5": "3 B at 1.69 to 1.86 Å, 2 Zn at 2.28 to 2.35 Å and 4 Sc at 2.47 to 2.70 Å", "B3": "3 B (1 at 1.73, 1 at 1.75 and 1 at 1.92 Å) and 6 Sc (4 at 2.50 and 2 at 2.69 Å)", "B6": "3 B (1 at 1.75, 1 at 1.81 and 1 at 1.86 Å), 2 Zn at 2.30 Å and 4 Sc (2 at 2.49 and 2 at 2.61 Å)"}, "shortest_distances_of_other_pairs_Å": {"Zn–Zn": 3.45}, "lowest_mixture_of_other_formulas": [{"formula": "ScB2", "space_group": "P6/mmm", "share_of_atoms": 0.6, "formation_energy_eV_per_atom": -0.903, "structure_is_from": "the Materials Project"}, {"formula": "ScB12", "space_group": "Fm-3m", "share_of_atoms": 0.289, "formation_energy_eV_per_atom": -0.227, "structure_is_from": "the Materials Project"}, {"formula": "Zn", "share_of_atoms": 0.111}], "energy_above_that_mixture_meV_per_atom": 30}, "notes_on_the_results": {"notes": ["No lower state came from starting with parallel spins."]}, "run_times": {"relaxation_and_ground_state": ["The learned potential PET-MAD, first guess at the structure, which DFT may not use (36 atoms): 12 s on 4 vCPUs (AMD EPYC).", "r²SCAN single point (36 atoms, 32 k-points, spin-polarised): 82 s on 4 vCPUs (Intel Xeon).", "r²SCAN single point, 4 runs (36 atoms): from 12 s to 29 s (both of those: 96 k-points, spin-polarised, light settings) on 16 vCPUs, summing to 79 s.", "r²SCAN relaxation, 2 runs (36 atoms): 23 s (240 k-points, 4 steps) and 25 s (126 k-points, 5 steps) on 16 vCPUs.", "r²SCAN single point with band energies (36 atoms, 144 k-points, bands at 156 k-points): 45 s on 16 vCPUs (Intel Xeon).", "Together these used 52 vCPU-minutes."]}}